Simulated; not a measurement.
{"material": "amorphous Sn₅₁Ga₃₈Zn₁₁ oxide", "family": "amorphous oxide semiconductors", "design": {"base": "Sn", "second": "Zn", "second_percent": 11, "third": "Ga", "third_percent": 38, "fourth": null, "fourth_percent": 0}, "nominal_atomic_percent": {"Ga": 14.07, "O": 62.96, "Sn": 18.89, "Zn": 4.07}, "method": "One cell of this glass, which learned potentials quenched from the melt and DFT then relaxed. One cell's values scatter about the glass's. Springs kept the hot anions from pairing. So fast a quench leaves more disorder than a real glass has, and the composition may really crystallise or unmix. VASP then calculated the cells in r²SCAN+rVV10 at one k-point, without spin. A cell counts as relaxed if no force is over 0.15 eV/Å. A learned potential proposes how the ions follow a strain or a field, and directions in which it slides are pinned. That can leave one cell's modulus a fifth too high. The moduli are Voigt's averages, an upper bound. Neighbours are counted within 1.32 times the cation's usual distance to its three nearest anions, and their means are over the cations. The mean bond length averages each kind of bond's median. The formation energy is from the elements' crystals and molecules, whose runs had their own cutoff and k-meshes, with no correction. The electrons' responses are plain r²SCAN's. ε∞ is from our DFT code, by perturbation theory on a 3×3×3 mesh, with the cells as VASP had relaxed them. The ions' part of κ is VASP's, with Born charges from a finite field at one k-point. The spectrum is VASP's, of independent electrons on a 3×3×3 mesh, with the empty bands raised by HSE06's shift. Tauc's line is fitted where α is 30,000 to 200,000 per cm, and no gap is given where it ends well below the cells' lowest transitions. The index is at 633 nm, from our DFT code's ε∞, with that spectrum's dispersion.", "check_against_measurements": {"summary": "Against measurements on dense films and bulk glasses of oxides and oxynitrides, this method's mean error, and its root-mean-square error in a change, were: density 1% low and 5% (45 cases); Young's modulus 18% low and 21% (29 cases); index 1% high and 3% (34 cases); dielectric constant κ 3% low and 37% (76 cases); Tauc gap 13% low and 23% (31 cases, and 1 with no value). Over amorphous materials of all sorts, they were 1% high and 2% for 50 bond lengths, and 1% high and 13% for 53 coordination numbers. No formation energy or thermal conductivity was compared. Those cases had ε∞ from VASP's finite field at one k-point, so the index and κ with our DFT code's ε∞ haven't been compared with measurements.", "properties": {"density": {"bar": "met", "least_change_taken_as_resolved": "12%"}, "Young's modulus": {"bar": "missed, with an error in a change of 21% (23% among films), against a bar of 11% and 64% for predicting no change", "least_change_taken_as_resolved": "26%"}, "refractive index": {"bar": "missed, with an error in a change of 4.1% among films, against a bar of 3.5% and 19% for predicting no change", "least_change_taken_as_resolved": "7%"}, "dielectric constant κ": {"bar": "missed, with an error in a change of 37% (45% among films), against a bar of 15% and 90% for predicting no change", "least_change_taken_as_resolved": "57%"}, "mean bond length": {"bar": "missed, with an error in a change of 2.7% among films, against a bar of 2% and 22% for predicting no change", "least_change_taken_as_resolved": "4%"}, "mean coordination number": {"bar": "missed, with an error in a change of 13% (15% among films), against a bar of 10% and 69% for predicting no change", "least_change_taken_as_resolved": "17%"}}}, "atoms_in_the_cell": {"Ga": 14, "O": 63, "Sn": 19, "Zn": 4}, "density_g_per_cm3": 6.164, "youngs_modulus_gpa": 113.322, "mean_coordination": 5.297, "mean_bond_length_angstrom": 1.998, "formation_energy_ev_per_atom": -1.834, "static_dielectric_constant": 13.658, "refractive_index": 2.083, "bulk_modulus_gpa": 128.745, "shear_modulus_gpa": 41.869, "electronic_dielectric_constant": 4.141, "hse06_gap_between_levels_at_gamma_ev": 2.178, "failures": [], "structure_from_the_learned_potential": {"cubic_cell_side_angstrom": 10.676, "positions_angstrom": {"Ga": [[2.421, 2.011, 7.745], [9.673, 5.103, 0.678], [10.205, 2.065, 6.916], [8.116, 4.386, 6.233], [0.729, 8.196, 1.101], [7.948, 0.099, 6.133], [0.643, 4.88, 8.29], [5.646, 8.942, 4.646], [6.837, 8.272, 7.563], [2.683, 7.581, 5.028], [8.639, 6.018, 8.518], [8.806, 10.534, 9.0], [0.637, 10.185, 5.735], [5.783, 5.537, 10.259]], "O": [[9.729, 0.424, 6.204], [1.338, 1.431, 6.023], [5.143, 5.474, 8.549], [1.461, 6.653, 7.777], [0.084, 10.115, 3.967], [3.822, 8.557, 3.864], [10.008, 5.142, 9.528], [7.81, 6.865, 6.987], [2.303, 0.232, 8.322], [8.867, 3.264, 0.224], [10.582, 10.235, 8.748], [6.876, 1.56, 5.753], [3.303, 3.383, 6.632], [3.692, 8.174, 8.604], [6.524, 8.075, 9.408], [8.942, 4.882, 2.383], [5.951, 5.188, 2.918], [2.224, 4.866, 9.382], [7.632, 5.957, 10.386], [10.474, 8.525, 6.494], [1.455, 8.611, 10.121], [3.183, 4.065, 1.732], [10.254, 9.645, 1.588], [4.496, 1.517, 1.439], [1.166, 3.856, 4.067], [9.278, 7.74, 8.999], [3.493, 5.995, 3.644], [4.773, 10.459, 9.333], [0.716, 4.5, 1.258], [3.251, 2.409, 9.52], [7.78, 4.39, 8.053], [3.781, 6.44, 6.16], [7.533, 7.996, 2.028], [8.25, 9.924, 10.592], [8.617, 5.407, 4.805], [5.164, 10.657, 3.974], [4.04, 1.016, 6.527], [5.629, 3.765, 0.222], [2.405, 1.176, 3.406], [1.15, 1.604, 0.515], [1.954, 7.105, 1.903], [5.896, 2.397, 8.419], [5.376, 8.952, 6.535], [7.625, 9.94, 7.704], [9.908, 7.051, 0.899], [7.823, 0.236, 2.544], [9.286, 3.072, 5.674], [7.001, 1.479, 10.57], [4.386, 3.247, 4.218], [9.295, 7.566, 3.839], [2.129, 9.996, 1.599], [6.2, 4.283, 5.892], [4.641, 6.758, 0.393], [9.935, 1.991, 2.645], [0.777, 2.995, 8.003], [7.553, 9.567, 4.775], [6.244, 7.143, 4.469], [4.789, 9.169, 1.428], [9.987, 5.438, 7.01], [1.118, 6.625, 4.595], [6.874, 2.676, 2.741], [2.307, 9.18, 6.093], [8.908, 1.649, 8.358]], "Sn": [[7.729, 6.295, 3.17], [7.717, 2.899, 9.297], [5.01, 1.644, 10.129], [8.236, 7.964, 0.098], [0.422, 8.315, 8.437], [2.525, 2.587, 4.83], [9.984, 6.817, 5.559], [3.774, 9.896, 7.408], [5.297, 2.569, 6.502], [4.812, 8.625, 10.231], [2.062, 3.414, 0.171], [3.39, 6.182, 8.182], [3.801, 10.502, 2.56], [0.708, 0.594, 2.333], [8.243, 1.871, 1.517], [1.745, 5.36, 2.845], [5.045, 5.509, 4.789], [5.091, 3.452, 2.192], [8.901, 9.376, 3.151]], "Zn": [[1.411, 0.013, 10.036], [3.947, 7.365, 2.166], [9.781, 3.626, 3.822], [6.647, 1.133, 3.868]]}}, "structure_relaxed_by_dft": {"cubic_cell_side_angstrom": 10.663, "positions_angstrom": {"Ga": [[2.412, 2.015, 7.751], [9.653, 5.096, 0.676], [10.19, 2.066, 6.911], [8.1, 4.364, 6.221], [0.742, 8.18, 1.092], [7.937, 0.097, 6.129], [0.642, 4.883, 8.27], [5.644, 8.943, 4.634], [6.815, 8.264, 7.564], [2.668, 7.568, 5.026], [8.62, 6.01, 8.51], [8.802, 10.541, 8.987], [0.641, 10.172, 5.733], [5.777, 5.525, 10.244]], "O": [[9.72, 0.408, 6.225], [1.333, 1.431, 6.024], [5.149, 5.47, 8.523], [1.454, 6.644, 7.749], [0.085, 10.117, 3.961], [3.8, 8.565, 3.861], [9.995, 5.133, 9.514], [7.798, 6.865, 6.981], [2.315, 0.229, 8.325], [8.847, 3.261, 0.231], [10.586, 10.234, 8.748], [6.874, 1.574, 5.764], [3.294, 3.394, 6.634], [3.704, 8.149, 8.58], [6.518, 8.075, 9.421], [8.935, 4.88, 2.389], [5.941, 5.183, 2.9], [2.225, 4.88, 9.384], [7.628, 5.947, 10.384], [10.447, 8.511, 6.478], [1.481, 8.58, 10.094], [3.181, 4.052, 1.731], [10.252, 9.63, 1.582], [4.485, 1.512, 1.438], [1.169, 3.84, 4.06], [9.274, 7.739, 8.989], [3.486, 5.986, 3.642], [4.778, 10.437, 9.315], [0.713, 4.501, 1.26], [3.251, 2.416, 9.514], [7.756, 4.382, 8.046], [3.776, 6.426, 6.152], [7.517, 7.993, 2.02], [8.267, 9.933, 10.595], [8.57, 5.42, 4.805], [5.169, 10.661, 3.967], [4.031, 1.016, 6.498], [5.631, 3.747, 0.21], [2.404, 1.163, 3.412], [1.151, 1.611, 0.518], [1.966, 7.092, 1.899], [5.876, 2.387, 8.409], [5.365, 8.947, 6.523], [7.595, 9.941, 7.712], [9.894, 7.044, 0.898], [7.802, 0.227, 2.548], [9.28, 3.06, 5.645], [6.986, 1.456, 10.557], [4.385, 3.229, 4.211], [9.29, 7.558, 3.822], [2.138, 9.988, 1.568], [6.185, 4.282, 5.889], [4.629, 6.741, 0.399], [9.926, 1.982, 2.628], [0.771, 2.998, 8.011], [7.555, 9.543, 4.776], [6.226, 7.139, 4.451], [4.795, 9.167, 1.428], [9.968, 5.413, 6.988], [1.103, 6.604, 4.587], [6.877, 2.677, 2.724], [2.294, 9.163, 6.106], [8.894, 1.673, 8.357]], "Sn": [[7.711, 6.29, 3.157], [7.684, 2.904, 9.302], [5.0, 1.625, 10.118], [8.228, 7.97, 0.099], [0.428, 8.316, 8.416], [2.527, 2.579, 4.83], [9.957, 6.803, 5.547], [3.777, 9.889, 7.401], [5.284, 2.572, 6.5], [4.788, 8.609, 10.224], [2.053, 3.416, 0.171], [3.386, 6.161, 8.16], [3.8, 10.492, 2.562], [0.715, 0.595, 2.325], [8.23, 1.844, 1.503], [1.747, 5.349, 2.839], [5.042, 5.502, 4.778], [5.089, 3.443, 2.186], [8.9, 9.367, 3.144]], "Zn": [[1.434, 0.004, 10.044], [3.96, 7.354, 2.171], [9.766, 3.618, 3.798], [6.657, 1.152, 3.88]]}}, "run_times": ["r²SCAN response to a field in our DFT code, 4 runs (100 atoms): 27 to 32 s each on one H100."]}